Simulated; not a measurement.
{"formula": "Ca2AuSb", "space_group": "Amm2", "property": "Mössbauer parameters", "of": {"nucleus": "121Sb"}, "method": {"name": "r²SCAN+rVV10", "program": "dft", "known_error": "In our tests its isomer shifts missed 16 measured ones by 0.5 mm/s on average, and its quadrupole couplings missed 83 measured ones of various elements, three of them Sb's, by 10% in the median."}, "notes": ["The parameters are for atoms at rest. Velocities are for the γ ray of 37.13 keV. The coupling is eQVzz, for the ground level's tabulated quadrupole moment Q of −543 mb (Stone, IAEA, INDC(NDS)-0833, 2021).", "The isomer shift is against InSb, from the density at the nucleus by a straight line that is fitted to the measured shifts of 16 sites. In our tests that line put InSb itself at +0.47 mm/s, and not at zero. How well it ranks similar crystals hasn't been tested.", "Spin–orbit coupling is left out, which can move the gradients at and beside Au and Sb. In our tests it moved some heavy elements' by next to nothing, and Bi's in Bi₂Se₃ by over half."], "values": {"sites": {"Sb": {"isomer_shift_mm_per_s": 1.21, "quadrupole_coupling_mm_per_s": 6.34, "Vzz_1e21_V_per_m2": -14.5, "asymmetry": 0.39, "Vzz_axis": "along b"}}}, "structure": {"cell": {"a": 4.522, "b": 4.236, "c": 11.382}, "sites": [["Ca", "2a", 0, 0, 0], ["Ca", "2b", 0.5, 0, 0.2807], ["Au", "2a", 0, 0, 0.7314], ["Sb", "2b", 0.5, 0, 0.5618]], "relaxed_in": "r²SCAN+rVV10", "starting_structure": "a calculated one from the Alexandria database"}, "ground_state": {"method": "r²SCAN+rVV10", "program": "dft", "energy_above_hull_meV_per_atom": 76, "magnetic_order": "none"}, "notes_on_the_results": {"notes": ["By Löwdin's projections, Sb's valence shell holds 1.59 s and 4.23 p electrons, of which the p orbital along the axis of Vzz holds 1.46 electrons, and the two across it 1.39 each on average. These counts move charge from anions to cations, so they compare only between sites with like neighbours, and to about 0.03 electron. In our tests an imbalance of under 0.2 electron followed the gradient poorly. In a few test crystals an s electron was worth about −19 mm/s of shift, and a p electron +1.", "The remaining notes are on the crystal's structure and ground state.", "Another structure of this formula, one from our own calculations in space group P2_1/m, lies 75 meV per atom below the crystal."]}, "run_times": {"this_property": ["r²SCAN+rVV10 single point with electric field gradients, 2 runs (4 atoms): 39 s (3,900 k-points) and 69 s (9,438 k-points) on 16 vCPUs (Intel Xeon).", "r²SCAN+rVV10 single point (4 atoms, 1,944 k-points): 30 s on 16 vCPUs (Intel Xeon).", "Together these used 37 vCPU-minutes."]}}